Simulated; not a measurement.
{"material": "amorphous SiO₂/largely crystalline HfO₂ with an oxide layer of 50% Al and 50% Ta", "family": "dipole layers between amorphous silica and largely crystalline hafnia", "design": {"dopant": "Ta", "codopant": "Al", "share": 50}, "added_cations_1e14_per_cm2": {"Al": 3.63, "Ta": 3.63}, "method": "Learned potentials made this structure. NEP89 quenched the two films, and PET-MAD relaxed them, and then, with every mass set to 25 u, melted the middle of the stack at 5000 K, held it at 3200 K for 4.5 ps, cooled it to 1400 K in 9 ps and then to 100 K, and relaxed it. r²SCAN at 500 eV (PAW, Γ point, dipole correction) then relaxed it for up to 12 steps, towards 0.12 eV/Å. Atoms tagged 0 stayed where the potentials put them, and those tagged 2 moved as one body. The undoped stacks' and crystalline oxides' values were calculated beforehand in the DFT code, with the same PAW files. A threshold shift is the vacuum step of a blank, which is the same stack with a layer of HfO₂, less this stack's.", "check_against_measurements": "This method missed its check: for six elements, differences between mean shifts were 0.32 V off, where 0.25 was allowed and predicting no change gives 0.44. That supports a large change's direction, and not its size. The other quantities are unchecked. Measured with Al alone, in other stacks: +40 mV for each 10¹⁴/cm² (Suarez-Segovia et al., IEEE Electron Device Letters), and +0.12 V for 0.56 nm of its oxide (Zheng et al., IEEE Transactions on Electron Devices, 2022).", "limits": "There is no silicon channel, gate metal or fixed charge, and the layer was put at the interface by hand. The potentials have no explicit long-range electrostatics. PET-MAD's energies favour large dipoles more than r²SCAN's do, so it probably exaggerates differences between layers. The slab's free faces can set its gap. The melt's height is fixed by an assumed volume for each oxide, which the added thickness mostly repeats.", "note": "This is one small glass. Its step scatters from glass to glass by 0.6 to 1.2 V, depending on the layer, so only the mean of many is a prediction. A state's shares are as the DFT code divides it among the atoms, and another division would give other shares.", "zero_of_the_shifts": "The blank only adds HfO₂ to HfO₂, which should shift nothing, yet its vacuum step lies 0.26 ± 0.05 V from that of the stack with no layer, for an unknown cause. So the zero of these shifts is unsure by about that much, and those from the blank were mostly more negative than the measured ones.", "threshold_shift_of_all_cells_V": {"mean": 0.101, "standard_error": 0.066, "cells": 125, "mean_from_the_stack_with_no_layer": 0.368}, "r2SCAN": {"vacuum_step_hafnia_less_silica_eV": -0.721, "slab_gap_eV": 3.968, "highest_filled_state_shares": {"O": 0.95, "Si": 0.0, "Hf": 0.05, "Al": 0.0, "Ta": 0.0}, "lowest_empty_state_shares": {"O": 0.34, "Si": 0.0, "Hf": 0.09, "Al": 0.0, "Ta": 0.57}, "threshold_shift_V": -0.075, "largest_force_left_eV_per_angstrom": 0.805, "dopants": {"Al": {"effective_coordination_number": 4.2, "oxygen_bond_angstrom": 1.814, "share_of_its_oxygens_on_Si": 0.19, "share_of_its_oxygens_on_Hf": 0.69}, "Ta": {"effective_coordination_number": 4.77, "oxygen_bond_angstrom": 1.938, "share_of_its_oxygens_on_Si": 0.05, "share_of_its_oxygens_on_Hf": 0.85}}, "Si_O_Si_bridges": 46, "oxygens_on_one_Si": 4, "O_O_bonds": 0}, "structure_from_the_learned_potentials": {"cell_angstrom": [10.5, 10.5, 29.0], "elements": "O Si O O Si O O O Si O O O Si Si O O Si O O Si Si Si O O O O O O O Si Si O O Si O Si Si O Si O O O O O O O Si O O Si O Si O Si O Si O O O Si O O O Si O O Si Si O O O O O O Hf O O Hf O Hf O Hf O O Hf O O O O O O Hf O O Hf Hf O O Hf O Hf O O O O O O Hf Hf Hf O Hf O Hf Hf O Hf O O O O Hf O O O Hf Hf O O Hf O O O Hf O O Hf O O O Hf O O O O Al Ta O Ta Ta O O O O O Al O O O O Ta Al O O O Al O O", "tags": "111010011110011110000000011011011100110100001000111110100110100100001011222122221211212122112121111122112111112221121122112212211222121112221221111111111111111111111111", "positions_angstrom": [[0.16, 8.749, 12.33], [9.043, 8.878, 12.136], [5.88, 6.065, 9.124], [5.727, 4.44, 7.283], [4.204, 8.656, 11.53], [9.86, 3.636, 5.883], [4.069, 10.345, 7.622], [8.909, 9.283, 10.554], [0.738, 2.031, 11.801], [6.856, 3.734, 9.589], [7.563, 1.598, 11.156], [3.89, 1.062, 5.279], [5.192, 7.603, 6.067], [7.236, 2.131, 9.641], [0.801, 5.004, 9.964], [3.169, 5.875, 9.189], [1.582, 6.212, 9.24], [2.062, 2.992, 5.632], [9.553, 6.292, 6.041], [6.739, 4.906, 8.441], [4.602, 10.347, 6.077], [10.162, 10.208, 6.509], [0.714, 2.523, 7.819], [4.682, 3.587, 5.195], [3.867, 2.398, 7.538], [6.738, 8.518, 15.653], [2.272, 1.55, 12.246], [0.279, 1.008, 5.712], [8.733, 2.05, 8.938], [8.298, 8.406, 9.348], [3.622, 2.554, 5.918], [1.278, 7.573, 10.102], [4.682, 2.478, 11.898], [8.328, 1.186, 12.546], [6.201, 0.14, 6.244], [4.479, 6.776, 8.911], [1.274, 7.73, 11.736], [0.574, 1.608, 10.249], [4.22, 1.172, 8.564], [3.298, 1.28, 9.856], [7.399, 4.626, 5.307], [4.439, 8.884, 5.369], [8.222, 4.952, 7.754], [5.248, 6.187, 5.273], [5.845, 1.387, 9.066], [1.017, 6.368, 7.749], [5.783, 4.693, 5.69], [9.318, 7.638, 8.377], [0.944, 6.237, 12.305], [0.234, 5.019, 11.487], [4.314, 10.285, 11.655], [3.705, 1.284, 11.427], [7.281, 0.383, 16.109], [8.778, 4.847, 6.208], [7.565, 1.979, 13.695], [7.301, 9.563, 6.747], [8.658, 9.953, 5.968], [0.684, 3.612, 12.101], [3.378, 9.441, 16.32], [10.303, 7.266, 7.133], [6.639, 5.324, 12.256], [10.142, 0.188, 8.063], [4.367, 7.405, 7.438], [7.862, 6.24, 11.628], [7.586, 9.566, 8.35], [0.325, 8.695, 6.479], [10.347, 1.604, 8.831], [0.586, 2.57, 6.204], [9.13, 5.227, 11.452], [6.732, 8.081, 6.344], [8.255, 10.073, 12.895], [4.44, 8.015, 10.042], [8.813, 9.514, 21.79], [5.313, 6.791, 21.99], [1.814, 8.266, 23.375], [8.871, 5.819, 18.037], [3.555, 1.87, 23.799], [0.06, 0.429, 22.269], [5.306, 4.262, 21.793], [0.06, 5.678, 22.276], [7.096, 5.096, 20.203], [5.315, 8.265, 23.38], [2.612, 7.931, 18.828], [9.891, 9.874, 15.156], [7.061, 0.427, 22.277], [2.129, 3.628, 14.999], [7.059, 1.867, 23.804], [3.549, 7.179, 14.861], [0.063, 9.561, 23.743], [1.811, 6.791, 21.988], [8.878, 7.887, 16.602], [8.974, 4.442, 19.653], [1.81, 1.542, 21.983], [8.958, 0.173, 18.061], [8.807, 3.014, 23.38], [1.806, 9.496, 19.654], [3.41, 0.184, 20.088], [5.025, 0.604, 14.926], [3.307, 2.123, 14.738], [2.74, 8.257, 12.12], [1.808, 3.013, 23.377], [7.066, 9.561, 23.753], [10.376, 8.272, 19.195], [0.145, 1.498, 16.532], [3.563, 7.121, 23.799], [8.34, 7.475, 12.617], [1.328, 3.472, 17.904], [5.222, 4.369, 19.71], [3.8, 1.466, 18.573], [2.99, 7.428, 16.949], [0.06, 1.866, 23.8], [3.561, 5.678, 22.274], [8.812, 6.792, 21.989], [5.249, 4.202, 16.345], [1.778, 4.308, 19.727], [8.81, 1.544, 21.987], [8.628, 9.501, 19.681], [3.548, 5.463, 20.123], [3.565, 9.563, 23.751], [0.064, 7.119, 23.804], [0.135, 3.056, 20.054], [10.488, 1.704, 18.537], [5.318, 9.512, 21.794], [5.311, 1.54, 21.99], [7.422, 8.149, 18.853], [8.814, 8.265, 23.377], [7.06, 5.677, 22.278], [0.144, 5.6, 20.054], [7.275, 0.444, 20.018], [3.56, 0.428, 22.273], [7.051, 4.309, 23.754], [1.817, 9.512, 21.79], [3.513, 5.231, 16.903], [5.307, 3.015, 23.379], [5.643, 2.548, 18.923], [0.055, 0.216, 20.107], [7.203, 1.397, 18.074], [8.802, 4.264, 21.796], [7.065, 7.117, 23.805], [1.808, 4.262, 21.794], [6.933, 7.036, 17.333], [0.053, 4.309, 23.75], [3.556, 4.312, 23.751], [3.364, 3.005, 19.704], [5.996, 5.796, 15.259], [1.96, 4.401, 16.547], [5.224, 9.685, 16.28], [2.075, 0.573, 14.748], [4.92, 6.584, 13.857], [10.264, 7.152, 17.687], [3.847, 2.455, 16.658], [1.022, 8.482, 16.738], [8.642, 2.785, 18.52], [5.033, 7.821, 17.257], [9.949, 1.425, 12.545], [6.5, 1.725, 15.029], [7.68, 7.127, 10.227], [5.978, 5.248, 17.921], [6.663, 2.751, 16.496], [1.803, 0.432, 18.092], [0.943, 10.399, 16.045], [8.328, 9.455, 15.797], [5.361, 0.212, 17.85], [5.237, 3.187, 14.381], [5.26, 7.999, 12.595], [5.426, 3.898, 12.682], [4.188, 5.159, 12.972], [1.142, 5.997, 16.981]]}, "structure_after_r2SCAN": {"cell_angstrom": [10.5, 10.5, 29.0], "elements": "O Si O O Si O O O Si O O O Si Si O O Si O O Si Si Si O O O O O O O Si Si O O Si O Si Si O Si O O O O O O O Si O O Si O Si O Si O Si O O O Si O O O Si O O Si Si O O O O O O Hf O O Hf O Hf O Hf O O Hf O O O O O O Hf O O Hf Hf O O Hf O Hf O O O O O O Hf Hf Hf O Hf O Hf Hf O Hf O O O O Hf O O O Hf Hf O O Hf O O O Hf O O Hf O O O Hf O O O O Al Ta O Ta Ta O O O O O Al O O O O Ta Al O O O Al O O", "tags": "111010011110011110000000011011011100110100001000111110100110100100001011222122221211212122112121111122112111112221121122112212211222121112221221111111111111111111111111", "positions_angstrom": [[0.174, 8.713, 12.358], [9.052, 8.856, 12.136], [5.867, 6.049, 9.129], [5.727, 4.44, 7.283], [4.174, 8.674, 11.51], [9.86, 3.636, 5.883], [4.069, 10.345, 7.622], [8.97, 9.277, 10.55], [0.696, 1.993, 11.767], [6.836, 3.699, 9.559], [7.523, 1.496, 11.093], [3.89, 1.062, 5.279], [5.192, 7.603, 6.067], [7.234, 2.099, 9.602], [0.856, 4.952, 9.966], [3.175, 5.873, 9.181], [1.586, 6.188, 9.243], [2.062, 2.992, 5.632], [9.553, 6.292, 6.041], [6.739, 4.906, 8.441], [4.602, 10.347, 6.077], [10.162, 10.208, 6.509], [0.714, 2.523, 7.819], [4.682, 3.587, 5.195], [3.867, 2.398, 7.538], [7.229, 9.089, 16.011], [2.168, 1.464, 12.19], [0.279, 1.008, 5.712], [8.736, 2.053, 8.918], [8.316, 8.435, 9.341], [3.622, 2.554, 5.918], [1.274, 7.535, 10.132], [4.5, 2.507, 12.195], [8.332, 1.133, 12.476], [6.201, 0.14, 6.244], [4.479, 6.776, 8.911], [1.25, 7.66, 11.767], [0.601, 1.625, 10.205], [4.22, 1.172, 8.564], [3.352, 1.393, 9.875], [7.399, 4.626, 5.307], [4.439, 8.884, 5.369], [8.222, 4.952, 7.754], [5.248, 6.187, 5.273], [5.85, 1.362, 9.025], [1.017, 6.368, 7.749], [5.783, 4.693, 5.69], [9.318, 7.638, 8.377], [0.909, 6.173, 12.32], [0.211, 4.977, 11.459], [4.203, 10.29, 11.632], [3.625, 1.31, 11.476], [7.485, 0.962, 16.171], [8.778, 4.847, 6.208], [7.734, 2.082, 13.574], [7.301, 9.563, 6.747], [8.658, 9.953, 5.968], [0.58, 3.562, 12.114], [3.778, 9.77, 16.192], [10.303, 7.266, 7.133], [6.638, 5.299, 11.973], [10.142, 0.188, 8.063], [4.367, 7.405, 7.438], [7.857, 6.253, 11.524], [7.586, 9.566, 8.35], [0.325, 8.695, 6.479], [10.347, 1.604, 8.831], [0.586, 2.57, 6.204], [9.13, 5.247, 11.313], [6.732, 8.081, 6.344], [8.239, 10.037, 12.889], [4.426, 8.029, 10.037], [9.151, 10.518, 21.654], [5.652, 7.795, 21.854], [2.153, 9.27, 23.24], [9.308, 6.537, 18.012], [3.894, 2.874, 23.663], [0.399, 1.433, 22.133], [5.645, 5.266, 21.657], [0.399, 6.682, 22.14], [7.408, 6.051, 20.036], [5.654, 9.269, 23.244], [2.711, 8.596, 18.87], [10.188, 10.413, 15.228], [7.4, 1.431, 22.141], [2.589, 4.226, 15.031], [7.398, 2.871, 23.668], [3.13, 7.215, 15.081], [0.402, 10.565, 23.607], [2.15, 7.795, 21.852], [9.333, 8.73, 17.18], [9.278, 5.227, 19.542], [2.149, 2.546, 21.848], [9.241, 0.867, 17.91], [9.146, 4.018, 23.244], [2.109, 10.319, 19.599], [3.653, 1.139, 19.954], [5.289, 1.071, 14.964], [3.686, 2.654, 14.612], [2.769, 8.084, 12.182], [2.146, 4.017, 23.241], [7.405, 10.565, 23.617], [10.728, 9.194, 19.436], [0.489, 2.127, 16.422], [3.902, 8.125, 23.663], [8.36, 7.437, 12.548], [2.143, 3.708, 17.926], [5.52, 5.31, 19.526], [4.025, 2.463, 18.495], [3.44, 7.953, 17.102], [0.398, 2.87, 23.664], [3.9, 6.682, 22.138], [9.151, 7.796, 21.853], [5.692, 4.727, 16.298], [2.199, 5.204, 19.539], [9.149, 2.548, 21.851], [8.936, 10.322, 19.636], [3.904, 6.442, 19.97], [3.904, 10.567, 23.615], [0.403, 8.123, 23.668], [0.49, 4.05, 19.758], [10.815, 2.487, 18.381], [5.657, 10.516, 21.658], [5.65, 2.544, 21.854], [7.635, 8.904, 19.252], [9.153, 9.269, 23.241], [7.399, 6.681, 22.142], [0.478, 6.573, 19.866], [7.613, 1.349, 19.913], [3.899, 1.432, 22.138], [7.39, 5.313, 23.618], [2.156, 10.516, 21.654], [4.036, 5.644, 17.242], [5.646, 4.019, 23.243], [5.907, 3.488, 18.594], [0.412, 1.193, 19.985], [7.463, 2.159, 17.986], [9.14, 5.268, 21.66], [7.404, 8.121, 23.669], [2.146, 5.266, 21.658], [7.442, 7.807, 17.674], [0.392, 5.313, 23.614], [3.895, 5.316, 23.615], [3.832, 3.945, 19.838], [5.718, 6.214, 14.871], [2.515, 4.909, 16.624], [5.593, 10.25, 16.41], [2.431, 1.118, 14.776], [4.364, 6.768, 13.78], [10.864, 7.84, 18.093], [4.329, 3.046, 16.499], [1.348, 8.912, 16.782], [8.946, 3.518, 18.45], [5.396, 8.418, 17.471], [9.945, 1.284, 12.432], [6.752, 2.197, 14.961], [7.637, 7.186, 10.167], [6.557, 5.924, 17.667], [7.172, 3.376, 16.27], [2.076, 0.955, 17.904], [1.27, 10.962, 16.042], [8.764, 10.171, 16.223], [5.536, 0.953, 17.856], [5.593, 3.593, 14.276], [5.194, 8.095, 12.642], [5.432, 4.137, 12.561], [4.047, 5.252, 12.749], [1.684, 6.328, 17.575]]}, "run_times": ["melt and quench of 2 cells with the learned potential PET-MAD, 64 runs (168 atoms): 2,241 to 5,120 s each on 4 vCPUs (AMD EPYC, Intel Xeon).", "r²SCAN relaxation, 128 runs (168 atoms): 85 to 1,260 s each on 16 vCPUs (AMD EPYC, Intel Xeon).", "HSE06 single point, 3 runs (168 atoms): 426 to 1,190 s each on 16 vCPUs (AMD EPYC, Intel Xeon)."]}